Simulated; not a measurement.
{"formula": "BaReH9", "space_group": "P6_3/mmc", "property": "infrared spectrum", "method": {"name": "r²SCAN, from the harmonic vibrations at Γ and the Born charges", "program": "dft", "known_error": "In our tests of r²SCAN on 200 measured infrared and Raman lines of 41 crystals, half of the frequencies were within 1.6% and nine in ten within 7%, soft ones worst, but no intensity was compared with a measurement."}, "notes": ["By symmetry, the optical modes are 3A1g + 4E1g + 6E2g, seen in Raman spectra alone; 4A2u + 6E1u, seen in infrared spectra alone; and A1u + 2A2g + 4B1g + 2B1u + B2g + 4B2u + 5E2u, seen in neither.", "Only a few kinds of bond are examined in naming a mode's motion, so it may also stretch others.", "The lines are at their harmonic, transverse frequencies. Stability away from Γ wasn't calculated. Intensities are areas, averaged over directions and for a mole of the formula as it's written. A relative one has the largest as 100, and is null where symmetry forbids the line. Brackets give the direction of the field that is absorbed. Only the main shares of the kinetic energy are given.", "The values leave out spin–orbit coupling.", "The remaining notes are on the crystal's structure and ground state.", "The gap in r²SCAN is typically 20 to 30% too narrow, by our tests.", "With spin–orbit coupling a gap in r²SCAN is usually too narrow, so it needn't be nearer the real one than the gap without."], "caution": "Some of these results are doubtful; see the notes after them.", "values": {"infrared_active_lines": 10, "strongest_line_cm-1": 1866, "its_intensity_km_per_mol": 1654, "total_intensity_km_per_mol": 5166, "highest_polar_longitudinal_frequency_cm-1": 2095, "lines": [{"frequency_cm-1": 60, "symmetry": "E2g", "relative_intensity": null, "raman_active": true, "kinetic_energy": "Re 96%", "motion": "shifts ReH₉ groups"}, {"frequency_cm-1": 61, "symmetry": "E2u", "relative_intensity": null, "raman_active": false, "kinetic_energy": "Ba 100%"}, {"frequency_cm-1": 80, "symmetry": "E1u (⊥ c)", "relative_intensity": 11, "raman_active": false, "kinetic_energy": "Ba 59%, Re 40%"}, {"frequency_cm-1": 95, "symmetry": "A2u (∥ c)", "relative_intensity": 8, "raman_active": false, "kinetic_energy": "Ba 58%, Re 40%"}, {"frequency_cm-1": 105, "symmetry": "B1g", "relative_intensity": null, "raman_active": false, "kinetic_energy": "Re 96%", "motion": "shifts ReH₉ groups"}, {"frequency_cm-1": 128, "symmetry": "B2u", "relative_intensity": null, "raman_active": false, "kinetic_energy": "Ba 100%"}, {"frequency_cm-1": 215, "symmetry": "B1u", "relative_intensity": null, "raman_active": false, "kinetic_energy": "H 100%", "motion": "turns ReH₉ groups"}, {"frequency_cm-1": 223, "symmetry": "A2g", "relative_intensity": null, "raman_active": false, "kinetic_energy": "H 100%", "motion": "turns ReH₉ groups"}, {"frequency_cm-1": 306, "symmetry": "E2u", "relative_intensity": null, "raman_active": false, "kinetic_energy": "H 100%", "motion": "turns ReH₉ groups"}, {"frequency_cm-1": 312, "symmetry": "E1g", "relative_intensity": null, "raman_active": true, "kinetic_energy": "H 100%", "motion": "turns ReH₉ groups"}, {"frequency_cm-1": 355, "symmetry": "E2g", "relative_intensity": null, "raman_active": true, "kinetic_energy": "H 100%", "motion": "bends ReH₉ groups"}, {"frequency_cm-1": 356, "symmetry": "E1u (⊥ c)", "relative_intensity": 0, "raman_active": false, "kinetic_energy": "H 100%", "motion": "bends ReH₉ groups"}, {"frequency_cm-1": 721, "symmetry": "E1u (⊥ c)", "relative_intensity": 37, "raman_active": false, "kinetic_energy": "H 98%", "motion": "bends ReH₉ groups"}, {"frequency_cm-1": 736, "symmetry": "E2g", "relative_intensity": null, "raman_active": true, "kinetic_energy": "H 98%", "motion": "bends ReH₉ groups"}, {"frequency_cm-1": 803, "symmetry": "A2u (∥ c)", "relative_intensity": 19, "raman_active": false, "kinetic_energy": "H 99%", "motion": "bends ReH₉ groups"}, {"frequency_cm-1": 834, "symmetry": "B1g", "relative_intensity": null, "raman_active": false, "kinetic_energy": "H 98%", "motion": "bends ReH₉ groups"}, {"frequency_cm-1": 864, "symmetry": "A1u", "relative_intensity": null, "raman_active": false, "kinetic_energy": "H 100%", "motion": "bends ReH₉ groups"}, {"frequency_cm-1": 868, "symmetry": "E2u", "relative_intensity": null, "raman_active": false, "kinetic_energy": "H 100%", "motion": "bends ReH₉ groups"}, {"frequency_cm-1": 869, "symmetry": "B2g", "relative_intensity": null, "raman_active": false, "kinetic_energy": "H 100%", "motion": "bends ReH₉ groups"}, {"frequency_cm-1": 873, "symmetry": "E1g", "relative_intensity": null, "raman_active": true, "kinetic_energy": "H 100%", "motion": "bends ReH₉ groups"}, {"frequency_cm-1": 955, "symmetry": "B2u", "relative_intensity": null, "raman_active": false, "kinetic_energy": "H 100%", "motion": "bends ReH₉ groups"}, {"frequency_cm-1": 958, "symmetry": "A1g", "relative_intensity": null, "raman_active": true, "kinetic_energy": "H 100%", "motion": "bends ReH₉ groups"}, {"frequency_cm-1": 962, "symmetry": "A2g", "relative_intensity": null, "raman_active": false, "kinetic_energy": "H 100%", "motion": "bends ReH₉ groups"}, {"frequency_cm-1": 962, "symmetry": "B1u", "relative_intensity": null, "raman_active": false, "kinetic_energy": "H 100%", "motion": "bends ReH₉ groups"}, {"frequency_cm-1": 968, "symmetry": "A2u (∥ c)", "relative_intensity": 0, "raman_active": false, "kinetic_energy": "H 100%", "motion": "bends ReH₉ groups"}, {"frequency_cm-1": 970, "symmetry": "B1g", "relative_intensity": null, "raman_active": false, "kinetic_energy": "H 100%", "motion": "bends ReH₉ groups"}, {"frequency_cm-1": 1035, "symmetry": "E1u (⊥ c)", "relative_intensity": 0, "raman_active": false, "kinetic_energy": "H 100%", "motion": "bends ReH₉ groups"}, {"frequency_cm-1": 1037, "symmetry": "E2g", "relative_intensity": null, "raman_active": true, "kinetic_energy": "H 100%", "motion": "bends ReH₉ groups"}, {"frequency_cm-1": 1107, "symmetry": "E2u", "relative_intensity": null, "raman_active": false, "kinetic_energy": "H 100%", "motion": "bends ReH₉ groups"}, {"frequency_cm-1": 1107, "symmetry": "E1g", "relative_intensity": null, "raman_active": true, "kinetic_energy": "H 100%", "motion": "bends ReH₉ groups"}, {"frequency_cm-1": 1866, "symmetry": "A2u (∥ c)", "relative_intensity": 100, "raman_active": false, "kinetic_energy": "H 98%", "motion": "stretches Re–H antisymmetrically"}, {"frequency_cm-1": 1881, "symmetry": "E1u (⊥ c)", "relative_intensity": 97, "raman_active": false, "kinetic_energy": "H 99%", "motion": "stretches Re–H antisymmetrically"}, {"frequency_cm-1": 1910, "symmetry": "E2g", "relative_intensity": null, "raman_active": true, "kinetic_energy": "H 99%", "motion": "stretches Re–H antisymmetrically"}, {"frequency_cm-1": 1921, "symmetry": "B1g", "relative_intensity": null, "raman_active": false, "kinetic_energy": "H 98%", "motion": "stretches Re–H antisymmetrically"}, {"frequency_cm-1": 1930, "symmetry": "E2u", "relative_intensity": null, "raman_active": false, "kinetic_energy": "H 100%", "motion": "stretches Re–H antisymmetrically"}, {"frequency_cm-1": 1953, "symmetry": "E1g", "relative_intensity": null, "raman_active": true, "kinetic_energy": "H 100%", "motion": "stretches Re–H antisymmetrically"}, {"frequency_cm-1": 2003, "symmetry": "B2u", "relative_intensity": null, "raman_active": false, "kinetic_energy": "H 100%", "motion": "stretches Re–H"}, {"frequency_cm-1": 2006, "symmetry": "A1g", "relative_intensity": null, "raman_active": true, "kinetic_energy": "H 100%", "motion": "stretches Re–H"}, {"frequency_cm-1": 2084, "symmetry": "E1u (⊥ c)", "relative_intensity": 40, "raman_active": false, "kinetic_energy": "H 99%", "motion": "stretches Re–H antisymmetrically"}, {"frequency_cm-1": 2087, "symmetry": "E2g", "relative_intensity": null, "raman_active": true, "kinetic_energy": "H 99%", "motion": "stretches Re–H antisymmetrically"}, {"frequency_cm-1": 2127, "symmetry": "B2u", "relative_intensity": null, "raman_active": false, "kinetic_energy": "H 100%", "motion": "stretches Re–H"}, {"frequency_cm-1": 2130, "symmetry": "A1g", "relative_intensity": null, "raman_active": true, "kinetic_energy": "H 100%", "motion": "stretches Re–H"}]}, "structure": {"cell": {"a": 5.202, "c": 9.664}, "sites": [["Ba", "2a", 0, 0, 0], ["Re", "2c", "1/3", "2/3", 0.25], ["H", "6h", 0.1493, 0.2986, 0.25], ["H", "12k", 0.4672, 0.9344, 0.1262]], "relaxed_in": "r²SCAN", "starting_structure": "a calculated one from the Materials Project"}, "measured": ["The measured highest Raman-active phonon that isn't an LO mode is 1991 cm⁻¹, at room temperature, by Raman spectroscopy, on a powder (Wanene, thesis, 2011).", "A measured frequency includes anharmonicity, which a harmonic one leaves out, and a mode that the measurement doesn't see can lie higher."], "ground_state": {"method": "r²SCAN", "program": "dft", "energy_above_hull_meV_per_atom": 0, "magnetic_order": "none"}, "notes_on_the_results": {"notes": ["The second strongest line, at 1881 cm⁻¹, is 97% as strong as the strongest, so a small error could make them change places.", "The Born charges, as means over directions and each element's atoms, are 2.75 for Ba, −1.45 for Re and −0.14 for H. A line's dipole needn't follow from the mean Born charges, since their principal values run from −0.76 to 0.22 for H."]}, "run_times": {"this_property": ["r²SCAN DFPT Γ-point phonons, permittivity and Born charges with their ground state (22 atoms, 75 k-points, further k-points of its own for the field's response): 23 s on 16 vCPUs (Intel Xeon)."]}}